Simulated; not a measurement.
{"material": "amorphous Ti₅₁Si₃₅Ta₁₄ oxide", "nominal_atomic_percent": {"O": 67.43, "Si": 11.4, "Ta": 4.56, "Ti": 16.61}, "how_its_cells_were_made": "The learned potential PET-MAD-S 1.6 cooled 6 melts of about 101 atoms (starting temperature 3500 to 4400 K) at 76 to 97 K/ps, with its pressure corrected to DFT's, to 45% of their starting temperature, and then to 300 K in a few ps. VASP, in r²SCAN+rVV10 without spin, then relaxed each glass's atoms and volume at 0 K. Springs kept the hot anions from pairing. So fast a quench leaves more disorder than a real glass has, and the composition may really crystallise or unmix.", "cell": "Number 4 of 6. One cell's values scatter about the glass's.", "atoms_in_the_cell": {"O": 68, "Si": 12, "Ta": 4, "Ti": 17}, "structure": {"method": "A learned potential's quench, last relaxed in r²SCAN+rVV10 by our DFT code.", "cubic_cell_side_angstrom": 11.097, "positions_angstrom": {"O": [[10.34, 7.9, 10.49], [4.28, 0.87, 9.32], [2.04, 7.5, 0.75], [6.18, 7.3, 6.13], [6.04, 5.65, 8.25], [10.75, 6.86, 2.35], [2.15, 4.94, 0.94], [1.54, 2.85, 7.75], [3.57, 1.25, 6.58], [2.38, 2.86, 10.08], [1.92, 9.48, 3.15], [4.93, 9.54, 10.51], [3.96, 9.33, 1.93], [7.82, 3.05, 4.34], [9.04, 10.72, 2.63], [8.36, 8.22, 4.41], [7.23, 3.32, 8.09], [5.82, 8.64, 3.76], [9.74, 7.35, 6.63], [9.67, 2.11, 1.73], [8.42, 8.42, 1.72], [0.45, 0.5, 3.32], [5.92, 1.7, 5.51], [10.36, 2.09, 8.82], [7.03, 3.08, 1.66], [1.79, 9.39, 10.23], [3.92, 6.87, 7.38], [3.11, 4.84, 3.37], [0.54, 0.57, 6.1], [4.73, 1.67, 0.89], [4.23, 11.02, 4.39], [9.09, 4.86, 2.46], [7.78, 0.39, 8.67], [10.71, 10.36, 8.5], [2.96, 11.02, 0.5], [6.35, 7.18, 10.94], [7.52, 10.76, 4.63], [1.46, 6.62, 5.88], [9.33, 0.19, 10.91], [1.47, 5.66, 9.7], [7.59, 9.36, 10.24], [5.48, 6.0, 3.96], [5.68, 10.64, 6.67], [5.28, 3.44, 3.67], [0.53, 4.38, 2.92], [8.48, 9.55, 6.76], [10.77, 3.77, 10.66], [0.15, 9.62, 1.36], [3.38, 9.33, 8.0], [10.8, 4.84, 7.77], [1.08, 7.97, 7.98], [4.53, 3.47, 7.99], [10.25, 5.52, 4.72], [2.26, 9.56, 5.59], [2.32, 2.64, 2.04], [5.79, 3.92, 10.37], [6.6, 0.53, 10.94], [3.85, 7.83, 4.94], [8.22, 2.49, 10.37], [1.96, 0.48, 8.69], [6.07, 4.27, 6.01], [5.96, 8.22, 8.54], [6.27, 10.5, 2.09], [5.03, 5.15, 1.59], [3.84, 6.21, 10.39], [10.58, 9.31, 5.08], [8.66, 1.43, 6.61], [0.57, 1.21, 0.41]], "Si": [[2.34, 6.14, 11.0], [2.01, 4.2, 2.35], [6.2, 8.55, 10.09], [5.43, 7.4, 4.71], [9.25, 8.59, 5.71], [7.9, 10.94, 10.22], [5.96, 4.15, 7.62], [6.3, 3.13, 4.88], [4.71, 4.85, 3.14], [4.79, 0.55, 5.78], [5.52, 7.03, 7.58], [10.44, 5.47, 3.11]], "Ta": [[2.53, 8.0, 6.7], [7.59, 9.53, 3.15], [3.28, 2.08, 8.27], [0.71, 4.02, 9.12]], "Ti": [[0.36, 0.77, 7.86], [10.52, 0.27, 1.91], [6.3, 2.44, 0.16], [8.48, 3.19, 2.66], [10.91, 6.03, 6.32], [0.8, 10.45, 4.75], [3.67, 9.4, 3.8], [2.32, 1.73, 0.47], [2.17, 9.28, 1.22], [5.41, 5.6, 11.0], [5.02, 10.91, 0.89], [8.5, 2.06, 8.25], [10.1, 8.14, 1.19], [3.3, 10.3, 9.43], [0.27, 8.86, 9.32], [9.89, 2.14, 10.92], [7.51, 11.01, 6.4]]}}, "density": {"method": "The volume that VASP's r²SCAN+rVV10 gave after the learned potential's quench.", "known_error": "It was 4% from the measured density (root mean square) in 45 oxide glasses and dense films.", "g_per_cm3": 3.6}, "thermal_conductivity": {"method": "Calculated by the harmonic theory of Allen and Feldman, in r²SCAN+rVV10 without spin, by our plane-wave PAW DFT code. That relaxed the cell's atoms again at its volume, to 0.003 eV/Å, and found its force constants by perturbation theory, at 500 eV and Γ. They were interpolated to 4×4×4 wavevectors, with the long-ranged forces of the Born charges. A mode's diffusivity sums its couplings to the others by the heat flux, and we gave that sum's delta function a Gaussian's standard deviation of 1.3 meV, which is four spacings of the lower half of the modes. The modes have Bose–Einstein statistics, and the structure is frozen at every temperature. Anharmonicity, the long free paths of sound waves, any electrons' heat and a film's interfaces are left out.", "known_error": "It usually reads low, and it failed its check on films. For about 55 bulk oxide glasses at room temperature, it gave a median 0.8 of the measured value, and 0.65 to 1.1 for eight in ten. About a quarter of those were measured as diffusivities, which we multiplied by our own heat capacities. For 19 oxide and nitride films the median was 0.8 too, but that range was 0.5 to 1.6, and it predicted the changes between one laboratory's films no better than assuming none. In–Zn and In–Ga–Zn oxides read 0.45 to 0.75, and no oxide of Hf or Zr could be checked. Other temperatures are nearly unchecked, and the cold values can be much lower still, as Si₃N₄'s was at 100 K.", "at_300_k_w_per_m_k": 0.815, "along_x_y_and_z_at_300_k_w_per_m_k": [0.771, 0.805, 0.868], "by_temperature_w_per_m_k": {"100 K": 0.403, "150 K": 0.558, "200 K": 0.669, "250 K": 0.752, "300 K": 0.815, "400 K": 0.901, "500 K": 0.953, "600 K": 0.987}}, "dielectric_response": {"method": "Perturbation theory in r²SCAN+rVV10 by our DFT code, on a shifted 2×2×2 mesh, with the ions' part from the harmonic modes at Γ. One soft mode can dominate that part in a cell.", "known_error": "These weren't themselves checked against measurements. In 356 oxide cells both constants were a median 2% above those of a method in VASP, whose static constant erred by about 25% against measured oxides. That one was 1.6 to 1.8 times too high for five of nine films with much La or Zr, and only 0.4 to 0.6 of the four highest measured constants, those of Nb₂O₅, SrTa₂O₆, LaLuO₃ and a bismuth borate.", "electronic_dielectric_constant": 3.6, "static_dielectric_constant": 11.1, "mean_born_charges_e": {"O": -2.15, "Si": 3.81, "Ta": 6.11, "Ti": 4.48}}, "run_times": ["r²SCAN+rVV10 relaxation, perturbation theory with a field and Allen–Feldman sums in our DFT code (101 atoms): 479 s on 16 vCPUs (AMD EPYC)."]}